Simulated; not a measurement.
{"series": "Liners between two crystals of Ru2Al3(110)", "what_changes": "the liner, which is one sheet, a film of about 1 nm, or a few such films", "about": "These values are gathered from the members' own records, and the series may have further members that aren't given here. A pair of members is compared in the methods that have both. The methods disagree on it if two put it in opposite orders, each by more than any stated margin, and it's otherwise too close to tell if one is within that margin. Signs are counted likewise. A percentage is null where the mean size is within the margin. Agreement between methods doesn't show that they're right.", "quantities": [{"quantity": "the specific resistance at 300 K, in fΩ m²", "methods_and_checks": ["Landauer transmission at zero bias between perfect leads, by plane-wave DFT, with every method on one structure. The value is 1/G − (1/G₁ + 1/G₂)/2, where G₁ and G₂ are the ballistic conductances of the two leads alone. This method missed its lab check. On sharp joins of 27 pairs of elemental metals, the main method differed from the resistances measured in cold, mostly sputtered multilayers by a factor of 1.8 on average, with 16 too high, and several off by over threefold. A magnet counted by a quarter of the sum of its two spins' resistances. Without the 4 pairs that mix most in those samples the mean factor was 1.6. Where two pairs' measurements differ by over 75%, it ordered them rightly 83% of the time. Through a layer of h-BN it was many orders of magnitude under the one measurement, whose transferred sheet may not have been in clean contact. We found no usable measurement for a conducting liner, a residue or a compound's join."], "members": [{"member": "4 atomic planes of Ru(0001)", "note": "3:15:3 cells of Ru2Al3:Ru:Ru2Al3, with their closest rows 25° apart and strains of up to 2.3%. Other forms, in r²SCAN: 2.69 (0.04 J/m² higher).", "r²SCAN": 3.3, "PBEsol": 3.16, "LAK": 3.45}, {"member": "7 atomic planes of Ta-terminated rock-salt TaN(111)", "note": "4:15:4 cells of Ru2Al3:TaN:Ru2Al3, with their closest rows of metal atoms 11° apart and strains of up to 3.2%. Other forms, in r²SCAN: 4.38 (0.01 J/m² higher). These values are for the TaN's ideal Ta face. The lowest form that we found with N moved out from beneath such a face (4 N at the lower face and 4 N at the upper face, where each plane has 15 sites) is 0.02 J/m² higher in r²SCAN (0.2% of the two interfaces' summed works). Single points by RPBE put it lower.", "r²SCAN": 4.65, "PBEsol": 4.4, "LAK": 4.84}], "agreement": {"margin": 0.02, "all methods": {"on_each_member's_sign": {"agree": 2, "disagree": 0}, "on_each_pair's_order": {"agree": 1, "disagree": 0}}, "PBEsol against r²SCAN": {"on_each_member's_sign": {"agree": 2, "disagree": 0}, "on_each_pair's_order": {"agree": 1, "disagree": 0}, "mean_difference": -0.195, "mean_absolute_difference_as_percent_of_the_mean_size": 4.9, "mean_absolute_difference_in_changes_between_members_as_percent_of_their_mean_size": 8.1}, "LAK against r²SCAN": {"on_each_member's_sign": {"agree": 2, "disagree": 0}, "on_each_pair's_order": {"agree": 1, "disagree": 0}, "mean_difference": 0.17, "mean_absolute_difference_as_percent_of_the_mean_size": 4.3, "mean_absolute_difference_in_changes_between_members_as_percent_of_their_mean_size": 3.0}}}, {"quantity": "the work of adhesion (the least, where several interfaces were parted), in J/m²", "methods_and_checks": ["Plane-wave DFT, at 0 K, with the other methods as single points. Works of adhesion missed our lab check, on 12 similar pairs, nearly all with Cu. Clean cells at 0 K differed from the measurements, most of which were made hot, by 99% of their size on average (10 too high)."], "members": [{"member": "4 atomic planes of Ru(0001)", "note": "3:15:3 cells of Ru2Al3:Ru:Ru2Al3, with their closest rows 25° apart and strains of up to 2.3%.", "r²SCAN": 3.97, "PBEsol": 4.25, "RPBE": 3.33}, {"member": "7 atomic planes of Ta-terminated rock-salt TaN(111)", "note": "4:15:4 cells of Ru2Al3:TaN:Ru2Al3, with their closest rows of metal atoms 11° apart and strains of up to 3.2%. These values are for the TaN's ideal Ta face. The lowest form that we found with N moved out from beneath such a face (4 N at the lower face and 4 N at the upper face, where each plane has 15 sites) is 0.02 J/m² higher in r²SCAN (0.2% of the two interfaces' summed works). Single points by RPBE put it lower.", "r²SCAN": 4.62, "PBEsol": 4.76, "RPBE": 3.96}], "agreement": {"margin": 0.05, "all methods": {"on_each_member's_sign": {"agree": 2, "disagree": 0}, "on_each_pair's_order": {"agree": 1, "disagree": 0}}, "PBEsol against r²SCAN": {"on_each_member's_sign": {"agree": 2, "disagree": 0}, "on_each_pair's_order": {"agree": 1, "disagree": 0}, "mean_difference": 0.21, "mean_absolute_difference_as_percent_of_the_mean_size": 4.9, "mean_absolute_difference_in_changes_between_members_as_percent_of_their_mean_size": 21.5}, "RPBE against r²SCAN": {"on_each_member's_sign": {"agree": 2, "disagree": 0}, "on_each_pair's_order": {"agree": 1, "disagree": 0}, "mean_difference": -0.65, "mean_absolute_difference_as_percent_of_the_mean_size": 15.1, "mean_absolute_difference_in_changes_between_members_as_percent_of_their_mean_size": 3.1}}}]}